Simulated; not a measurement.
{"material": "amorphous Ta₅₉Y₂₂Si₁₉ oxide", "nominal_atomic_percent": {"O": 68.6, "Si": 5.97, "Ta": 18.52, "Y": 6.91}, "how_its_cells_were_made": "The learned potential PET-MAD-S 1.6 cooled 6 melts of about 102 atoms (starting temperature 3900 to 4500 K) at 87 to 99 K/ps, with its pressure corrected to DFT's, to 45% of their starting temperature, and then to 300 K in a few ps. VASP, in r²SCAN+rVV10 without spin, then relaxed each glass's atoms and volume at 0 K. Springs kept the hot anions from pairing. So fast a quench leaves more disorder than a real glass has, and the composition may really crystallise or unmix.", "cell": "Number 1 of 6. One cell's values scatter about the glass's.", "atoms_in_the_cell": {"O": 70, "Si": 6, "Ta": 19, "Y": 7}, "structure": {"method": "A learned potential's quench, last relaxed in r²SCAN+rVV10 by our DFT code.", "cubic_cell_side_angstrom": 11.412, "positions_angstrom": {"O": [[10.24, 9.56, 5.41], [10.87, 1.61, 10.56], [5.03, 7.16, 3.86], [6.62, 10.98, 9.46], [1.16, 10.12, 8.97], [0.25, 9.61, 2.45], [1.64, 1.09, 0.78], [5.49, 5.84, 1.21], [6.32, 8.0, 11.19], [7.33, 3.65, 2.23], [7.36, 8.16, 4.75], [9.72, 1.45, 2.82], [5.1, 2.23, 9.3], [2.6, 5.26, 4.83], [0.39, 4.28, 6.54], [5.42, 4.47, 4.01], [6.61, 4.59, 8.09], [5.9, 6.96, 7.1], [0.16, 6.89, 4.21], [4.96, 6.11, 10.0], [3.62, 11.08, 7.46], [3.47, 11.2, 10.17], [7.82, 6.25, 3.01], [9.63, 4.86, 1.14], [10.77, 2.52, 8.06], [10.35, 10.06, 10.84], [2.56, 7.96, 10.01], [4.63, 9.17, 9.18], [0.27, 3.39, 3.12], [10.66, 8.19, 8.45], [3.71, 7.93, 6.07], [6.77, 8.62, 2.27], [1.98, 1.97, 9.29], [7.91, 2.36, 8.08], [9.79, 6.97, 10.46], [1.38, 9.1, 4.9], [0.45, 6.62, 0.77], [1.91, 9.82, 0.32], [3.95, 2.41, 3.69], [8.29, 3.31, 4.47], [7.45, 5.74, 11.0], [3.18, 5.04, 2.07], [0.79, 0.76, 3.23], [0.14, 5.43, 9.37], [5.12, 9.93, 4.43], [9.54, 0.04, 8.56], [6.24, 9.52, 6.87], [2.41, 7.29, 3.15], [4.82, 3.44, 6.46], [7.81, 10.1, 0.44], [4.42, 1.61, 1.2], [0.94, 0.53, 7.17], [3.91, 8.02, 0.97], [8.32, 1.05, 10.61], [5.22, 10.21, 0.62], [6.92, 1.04, 1.74], [7.58, 5.51, 5.82], [9.34, 8.33, 3.01], [2.75, 5.27, 8.05], [3.1, 10.65, 2.76], [8.31, 8.9, 9.25], [10.83, 1.87, 5.13], [1.17, 7.16, 6.77], [0.75, 4.02, 0.17], [6.76, 1.06, 4.3], [5.94, 0.93, 7.1], [8.45, 6.54, 8.1], [6.37, 3.23, 11.37], [2.28, 2.61, 5.9], [9.16, 3.65, 10.3]], "Si": [[11.13, 1.94, 3.49], [6.52, 9.23, 0.8], [5.97, 6.43, 11.16], [7.83, 7.86, 3.24], [9.25, 7.6, 9.02], [7.12, 5.92, 7.34]], "Ta": [[1.01, 5.55, 7.72], [1.54, 10.94, 1.97], [4.07, 6.76, 2.32], [7.87, 1.86, 3.13], [2.31, 0.13, 8.67], [9.32, 1.95, 9.18], [0.51, 2.31, 6.54], [3.62, 9.3, 10.87], [6.01, 2.73, 7.84], [10.82, 5.46, 11.22], [3.65, 3.64, 5.05], [2.14, 7.45, 5.1], [5.51, 10.73, 8.0], [5.56, 8.47, 5.34], [8.7, 10.53, 10.23], [10.96, 8.7, 3.96], [1.06, 2.27, 10.93], [7.95, 4.12, 0.28], [7.26, 4.81, 4.12]], "Y": [[5.87, 1.02, 11.12], [1.06, 5.33, 2.75], [10.91, 10.14, 7.38], [4.98, 0.37, 3.03], [0.44, 8.53, 10.56], [4.88, 3.56, 1.79], [4.06, 7.1, 8.39]]}}, "density": {"method": "The volume that VASP's r²SCAN+rVV10 gave after the learned potential's quench.", "known_error": "It was 4% from the measured density (root mean square) in 45 oxide glasses and dense films.", "g_per_cm3": 5.98}, "thermal_conductivity": {"method": "Calculated by the harmonic theory of Allen and Feldman, in r²SCAN+rVV10 without spin, by our plane-wave PAW DFT code. That relaxed the cell's atoms again at its volume, to 0.003 eV/Å, and found its force constants by perturbation theory, at 500 eV and Γ. They were interpolated to 4×4×4 wavevectors, with the long-ranged forces of the Born charges. A mode's diffusivity sums its couplings to the others by the heat flux, and we gave that sum's delta function a Gaussian's standard deviation of 1.1 meV, which is four spacings of the lower half of the modes. The modes have Bose–Einstein statistics, and the structure is frozen at every temperature. Anharmonicity, the long free paths of sound waves, any electrons' heat and a film's interfaces are left out.", "known_error": "It usually reads low, and it failed its check on films. For about 55 bulk oxide glasses at room temperature, it gave a median 0.8 of the measured value, and 0.65 to 1.1 for eight in ten. About a quarter of those were measured as diffusivities, which we multiplied by our own heat capacities. For 19 oxide and nitride films the median was 0.8 too, but that range was 0.5 to 1.6, and it predicted the changes between one laboratory's films no better than assuming none. In–Zn and In–Ga–Zn oxides read 0.45 to 0.75, and no oxide of Hf or Zr could be checked. Other temperatures are nearly unchecked, and the cold values can be much lower still, as Si₃N₄'s was at 100 K.", "cautions": ["Some of these results are doubtful; see the notes after them."], "at_300_k_w_per_m_k": 0.579, "along_x_y_and_z_at_300_k_w_per_m_k": [0.593, 0.584, 0.56], "by_temperature_w_per_m_k": {"100 K": 0.321, "150 K": 0.42, "200 K": 0.489, "250 K": 0.54, "300 K": 0.579, "400 K": 0.631, "500 K": 0.663, "600 K": 0.682}, "notes_on_the_results": {"cautions": ["In this cell, some interpolated modes away from Γ are imaginary, and are left out."]}}, "dielectric_response": {"method": "Perturbation theory in r²SCAN+rVV10 by our DFT code, on a shifted 2×2×2 mesh, with the ions' part from the harmonic modes at Γ. One soft mode can dominate that part in a cell.", "known_error": "These weren't themselves checked against measurements. In 356 oxide cells both constants were a median 2% above those of a method in VASP, whose static constant erred by about 25% against measured oxides. That one was 1.6 to 1.8 times too high for five of nine films with much La or Zr, and only 0.4 to 0.6 of the four highest measured constants, those of Nb₂O₅, SrTa₂O₆, LaLuO₃ and a bismuth borate.", "electronic_dielectric_constant": 3.55, "static_dielectric_constant": 13.8, "mean_born_charges_e": {"O": -2.2, "Si": 3.86, "Ta": 5.44, "Y": 3.89}}, "run_times": ["r²SCAN+rVV10 relaxation, perturbation theory with a field and Allen–Feldman sums in our DFT code (102 atoms): 581 s on 16 vCPUs (AMD EPYC)."]}